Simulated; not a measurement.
{"subject": "Diffusion of one In adatom at an A step (with a square microfacet) of Rh(111)", "series": ["Adatoms at an A step (with a square microfacet) of Rh(111), in which the adatom changes", "In adatoms at an A step (with a square microfacet) of metals' close-packed faces, in which the substrate's metal changes"], "substrate": "The cell has Rh₈₀ and one adatom, in 10.69 × 11.02 Å at 90°, and is 24.1 Å high. It was cut from the fcc crystal (a = 3.780 Å in PBEsol), with close-packed rows along x, and its lowest 40 atoms are held. The slab is the vicinal (3 2 2) face, whose straight steps have no kinks and lie only four or five rows apart. The clean slab was relaxed in each semilocal method, also from one random shake, which found nothing lower by over 0.02 eV. No other reconstruction was tried, whatever the real face does.", "method": {"PBEsol": "Plane-wave PAW in the DFT code, with a cutoff of 420 eV (the middle of a smooth one), 3 × 3 k-points centred on Γ, Gaussian smearing of 0.15 eV extrapolated to zero, and a dipole correction. Sites and saddles were run without spin, unless a test of each found a lower magnetic state. Each site and saddle is converged to 0.03 eV/Å on DFT's own forces, and each saddle's DFT curvature along its path is negative or nearly zero, unless a doubt says otherwise. Forces had an SCF tolerance of 1e-6 eV an atom, which is looser than the default. Each energy had the default, and the program's search for lower electronic states. In a magnetic slab that search keeps the order of the slab's moments.", "r²SCAN+rVV10": "Converged in the same way at its own lattice constant (+0.2%), with a cutoff of 450 eV. Its points began at PBEsol's, and it had no search of its own for other sites or paths.", "RPBE": "Converged in the same way at its own lattice constant (+1.9%), with a cutoff of 420 eV. Its points began at PBEsol's, and it had no search of its own for other sites or paths.", "search": "The learned potential PET-MAD-S v1.6.0, corrected to this case's 27 PBEsol points, proposed the structures. From 18 unlike places it found 6 sites and traced 4 paths between sites, and 3 exchanges with one surface atom, of which DFT followed the lowest if it came within about 0.6 eV of the hops. Every energy here is DFT's, but which sites a saddle joins, and the stability of each point in other directions, rest on that corrected potential.", "left_out": "The energies have no zero-point or thermal part, and no spin–orbit coupling. The cell is neutral, and the surface has no defects but those named."}, "known_errors": ["Against 5 measured barriers along steps, r²SCAN+rVV10's median error is 35% (0.27 eV), and against 10 measured Ehrlich–Schwoebel barriers it is 0.15 eV (120% of their mean size), with 0.68 eV the worst. PBEsol's are 39% and 136%, and RPBE's 30% and 98%. Always guessing the median measured value would err by 18% and 0.05 eV (44%), so both miss our marks. It was noticed afterwards that one measured descent probably counts from a trap at the step's brink. Counted so, r²SCAN+rVV10's median error falls to 0.10 eV (85%), which still misses. Real steps have kinks, at which descent can be easier. On flat faces, mostly of metals, r²SCAN+rVV10's barriers have a median error of 26% against 87 measurements, which misses our mark of 20%.", "Against 26 measured adsorption energies of metal atoms, nearly all on metals, r²SCAN+rVV10's median error is 26% (0.53 eV; always guessing the measured median gives 15%), and it binds too strongly in 21. That misses our mark of 10%.", "A harder search from other starts, begun on another potential, was made for 7 random cases of this sort (1 slower one had not ended, and may do worse). It changed none of 27 barriers by over 0.03 eV, and 1 more had a value in only one of the searches. Rearranged structures are only met by chance, and it met one over 0.1 eV below the usual search's lowest in none of those cases.", "In 4 random cases at steps, one more layer with a finer k-mesh and more vacuum changed barriers by a mean of 0.02 eV (4% of their mean size) and at most 0.05 eV, and adsorption energies by a mean of 0.01 eV (1% or less of their mean size) and at most 0.01 eV. It changed one case's Ehrlich–Schwoebel barriers by more, from +0.09 to -0.06 eV by a hop, and from -0.07 to -0.16 by exchange. Wider terraces weren't tried. "], "meanings": "An adsorption energy is from the clean slab and the free atom, and is negative where the atom binds. The terrace's hop runs along the step, between the first and second rows behind the edge's own. A barrier for descending counts from the lowest site at the brink, or from the terrace's if the brink has none. An Ehrlich–Schwoebel barrier is the descent's saddle less that of the terrace's hop. In an exchange the adatom takes the place of an atom of the edge, and pushes it out to the step's foot. Exchange on the terrace and along the foot isn't covered, though on some (100) faces it is the terrace's easier move.", "doubts": ["Some of these results are doubtful; see the notes after them."], "energies_eV": {"barrier for hopping on the terrace": {"PBEsol": 0.083, "r²SCAN+rVV10": 0.079, "RPBE": 0.057}, "barrier for hopping along the step's foot": {"PBEsol": 0.381, "r²SCAN+rVV10": 0.371, "RPBE": 0.307}, "barrier for descending by a hop": {"PBEsol": 0.306, "r²SCAN+rVV10": 0.304, "RPBE": 0.223}, "Ehrlich–Schwoebel barrier, by a hop": {"PBEsol": 0.26, "r²SCAN+rVV10": 0.29, "RPBE": 0.19}, "barrier for descending by exchange": {"PBEsol": 0.87, "r²SCAN+rVV10": 0.812, "RPBE": 0.82}, "Ehrlich–Schwoebel barrier, by exchange": {"PBEsol": 0.824, "r²SCAN+rVV10": 0.797, "RPBE": 0.787}, "energy at the step's foot, from the terrace": {"PBEsol": -0.977, "r²SCAN+rVV10": -0.982, "RPBE": -0.725}, "adsorption energy at the step's foot": {"PBEsol": -4.716, "r²SCAN+rVV10": -4.75, "RPBE": -3.636}}, "agreement_between_methods": ["The barrier for hopping along the step's foot spans 0.074 eV among these 3 methods, or 21% of their mean size.", "The adsorption energy at the step's foot spans 1.114 eV among these 3 methods, or 26% of their mean size.", "Of descent by a hop and descent by exchange, descent by a hop is lower in PBEsol, r²SCAN+rVV10 and RPBE.", "They agree on the sign of each energy that more than one of them gives."], "rates_per_second": {"about": "At 25, 100, 250 and 400 °C, for crossing one copy of that saddle from the site that its barrier counts from, by transition-state theory with no tunnelling or recrossing. Every method takes PBEsol's prefactors, which treat the adatom alone, on a held slab, as a quantum harmonic oscillator. The prefactors haven't been checked against measurements, and an error of 0.1 eV in a barrier changes a rate 49-fold at 25 °C and 5.6-fold at 400 °C.", "hopping on the terrace": {"prefactor": "1.3e12, 1.3e12, 1.3e12, 1.3e12 (from vibrations of 1.6, 1.7 and 3.9 THz at the site, and 2.1 and 3.8 THz across the saddle)", "note": "The barrier is under 3 kT from 25 °C in RPBE, and from 100 °C in PBEsol and r²SCAN+rVV10. The motion is then no longer by separate hops, and the rate is only a scale.", "PBEsol": "5.0e10, 9.5e10, 2.0e11, 3.0e11", "r²SCAN+rVV10": "5.8e10, 1.1e11, 2.2e11, 3.2e11", "RPBE": "1.4e11, 2.1e11, 3.5e11, 4.7e11", "fastest_over_slowest": "2.8, 2.2, 1.8, 1.6"}, "hopping along the step's foot": {"prefactor": "2.7e12, 2.7e12, 2.7e12, 2.7e12 (from vibrations of 2.2, 3.3 and 3.9 THz at the site, and 2.6 and 4.1 THz across the saddle)", "PBEsol": "9.9e5, 1.9e7, 5.8e8, 3.8e9", "r²SCAN+rVV10": "1.5e6, 2.7e7, 7.2e8, 4.5e9", "RPBE": "1.8e7, 1.9e8, 3.0e9, 1.4e10", "fastest_over_slowest": "18, 10, 5.2, 3.6"}, "descending by a hop": {"prefactor": "1.1e12, 1.1e12, 1.1e12, 1.1e12 (from vibrations of 1.3, 1.7 and 3.9 THz at the site, and 2.1 and 3.9 THz across the saddle)", "PBEsol": "7.4e6, 8.1e7, 1.2e9, 5.6e9", "r²SCAN+rVV10": "8.0e6, 8.6e7, 1.3e9, 5.8e9", "RPBE": "1.9e8, 1.1e9, 7.8e9, 2.4e10", "fastest_over_slowest": "25, 13, 6.3, 4.2"}, "descending by exchange": {"prefactor": "1.3e12, 1.3e12, 1.3e12, 1.3e12 (assumed to be that for hopping on the terrace, so these rates may be tenfold off or more)", "PBEsol": "2.5e-3, 2.2e0, 5.2e3, 3.8e5", "r²SCAN+rVV10": "2.4e-2, 1.4e1, 1.9e4, 1.0e6", "RPBE": "1.7e-2, 1.1e1, 1.6e4, 9.1e5", "fastest_over_slowest": "9.6, 6.1, 3.6, 2.7"}}, "sites_and_saddles_in_PBEsol": {"terrace site": {"nearest_neighbours_A": "2 Rh at 2.69, 1 Rh at 2.70", "distance_beyond_the_edge's_row_A": -2.97, "height_over_the_edge's_row_A": 2.24, "most_displaced_atom_of_the_slab": "Rh, by 0.06 Å", "adatom's_Bader_charge_e": 0.47, "adatom's_Hirshfeld_moment_muB": 0.0, "change_in_the_work_function_eV": -0.36, "atoms_around_the_adatom_A": "In 0.00 0.00 0.00; Rh -1.38 -1.17 -1.99; Rh 1.38 -1.17 -1.99; Rh 0.00 1.15 -2.44; Rh 0.00 -3.37 -1.60; Rh -2.68 1.11 -2.45; Rh 2.68 1.11 -2.45"}, "saddle on the terrace": {"energy_over_the_terrace_site_eV": 0.083, "nearest_neighbours_A": "1 Rh at 2.63, 1 Rh at 2.64", "distance_beyond_the_edge's_row_A": -3.38, "height_over_the_edge's_row_A": 2.3, "most_displaced_atom_of_the_slab": "Rh, by 0.06 Å", "adatom's_Bader_charge_e": 0.47, "adatom's_Hirshfeld_moment_muB": 0.0, "change_in_the_work_function_eV": -0.36, "adatom's_rough_share_of_the_motion_along_the_path": 0.98, "atoms_around_the_adatom_A": "In 0.00 0.00 0.00; Rh -0.68 -1.61 -1.98; Rh 0.71 0.73 -2.43; Rh -1.98 0.69 -2.40; Rh 2.03 -1.56 -1.96; Rh 0.70 -3.79 -1.58; Rh -3.33 -1.56 -1.99; Rh -0.65 2.98 -2.89"}, "site at the brink": {"energy_over_the_terrace_site_eV": 0.037, "nearest_neighbours_A": "2 Rh at 2.68, 1 Rh at 2.75", "distance_beyond_the_edge's_row_A": -1.55, "height_over_the_edge's_row_A": 2.27, "most_displaced_atom_of_the_slab": "Rh, by 0.04 Å", "adatom's_Bader_charge_e": 0.46, "adatom's_Hirshfeld_moment_muB": 0.0, "change_in_the_work_function_eV": -0.37, "atoms_around_the_adatom_A": "In 0.00 0.00 0.00; Rh 1.36 0.25 -2.30; Rh -1.36 0.25 -2.30; Rh 0.00 -1.99 -1.89; Rh 0.00 2.50 -2.75; Rh 2.69 -1.97 -1.91; Rh -2.69 -1.97 -1.91"}, "saddle of the descent by a hop": {"energy_over_the_terrace_site_eV": 0.343, "nearest_neighbours_A": "2 Rh at 2.62", "distance_beyond_the_edge's_row_A": 0.73, "height_over_the_edge's_row_A": 2.14, "most_displaced_atom_of_the_slab": "Rh, by 0.04 Å", "adatom's_Bader_charge_e": 0.45, "adatom's_Hirshfeld_moment_muB": 0.0, "change_in_the_work_function_eV": -0.47, "adatom's_rough_share_of_the_motion_along_the_path": 0.99, "atoms_around_the_adatom_A": "In 0.00 0.00 0.00; Rh 1.37 0.30 -2.22; Rh -1.37 0.30 -2.22; Rh 0.00 2.50 -2.64; Rh 0.00 0.52 -4.44; Rh 1.34 -1.74 -3.89; Rh -1.34 -1.74 -3.89"}, "saddle of the descent by exchange": {"energy_over_the_terrace_site_eV": 0.907, "nearest_neighbours_A": "1 Rh at 2.56, 1 Rh at 2.58, 1 Rh at 2.81, 1 Rh at 2.84", "distance_beyond_the_edge's_row_A": -0.62, "height_over_the_edge's_row_A": 1.63, "most_displaced_atom_of_the_slab": "Rh, by 1.25 Å, with its neighbours 1 Rh at 2.39, 1 Rh at 2.42, 1 In at 2.56, 1 Rh at 2.71 Å", "adatom's_Bader_charge_e": 0.44, "adatom's_Hirshfeld_moment_muB": 0.0, "change_in_the_work_function_eV": -0.28, "adatom's_rough_share_of_the_motion_along_the_path": 0.31, "atoms_around_the_adatom_A": "In 0.00 0.00 0.00; Rh 1.05 -1.96 -1.28; Rh -1.02 1.40 -1.91; Rh 1.70 1.29 -1.83; Rh -2.27 -0.93 -1.42; Rh 3.21 -0.88 -1.41; Rh -0.96 -0.70 -3.63; Rh 1.68 -0.71 -3.60"}, "site at the step's foot": {"energy_over_the_terrace_site_eV": -0.977, "nearest_neighbours_A": "1 Rh at 2.72, 1 Rh at 2.73, 1 Rh at 2.74, 2 Rh at 2.77", "distance_beyond_the_edge's_row_A": 2.42, "height_over_the_edge's_row_A": 0.18, "most_displaced_atom_of_the_slab": "Rh, by 0.07 Å", "adatom's_Bader_charge_e": 0.5, "adatom's_Hirshfeld_moment_muB": 0.0, "change_in_the_work_function_eV": -0.14, "atoms_around_the_adatom_A": "In 0.00 0.00 0.00; Rh 0.00 -1.96 -1.89; Rh 1.37 0.31 -2.35; Rh -1.37 0.31 -2.35; Rh 1.35 2.33 -0.63; Rh -1.35 2.33 -0.63; Rh 0.00 2.57 -2.84; Rh 2.68 -1.95 -1.95; Rh -2.68 -1.95 -1.95"}, "saddle along the step's foot": {"energy_over_the_terrace_site_eV": -0.597, "nearest_neighbours_A": "1 Rh at 2.60, 1 Rh at 2.77, 2 Rh at 2.84", "distance_beyond_the_edge's_row_A": 2.82, "height_over_the_edge's_row_A": 0.16, "most_displaced_atom_of_the_slab": "Rh, by 0.14 Å", "adatom's_Bader_charge_e": 0.5, "adatom's_Hirshfeld_moment_muB": 0.0, "change_in_the_work_function_eV": -0.17, "adatom's_rough_share_of_the_motion_along_the_path": 0.99, "atoms_around_the_adatom_A": "In 0.00 0.00 0.00; Rh 0.00 0.74 -2.50; Rh 0.00 2.68 -0.69; Rh 1.35 -1.56 -1.96; Rh -1.35 -1.56 -1.96; Rh -2.68 0.70 -2.36; Rh 2.68 0.70 -2.36; Rh -2.68 2.71 -0.70; Rh 2.68 2.71 -0.70; Rh 0.00 -3.85 -1.54"}}, "clean_surface": {"work_function_eV": {"PBEsol": 5.1, "r²SCAN+rVV10": 5.03, "RPBE": 4.79}, "largest_Hirshfeld_moment_of_an_atom_muB": {"PBEsol": 0.0, "r²SCAN+rVV10": 0.74, "RPBE": 0.0}}, "free_atom": {"moment_muB": {"PBEsol": 1.0, "r²SCAN+rVV10": 1.0, "RPBE": 1.0}}, "notes_on_the_results": {"doubts": ["The clean slab is magnetic in r²SCAN+rVV10 (up to 0.74 μB on an atom), but not in PBEsol and RPBE. That magnetism may be an error of the functional, which its values then carry."]}, "run_times": ["r²SCAN+rVV10 relaxation of a bulk metal in the DFT code (1 atoms): 9 s on 8 vCPUs (AMD EPYC).", "r²SCAN+rVV10 relaxation of a clean slab (80 atoms): 2,381 s on 16 vCPUs (AMD EPYC).", "PBEsol relaxation of a bulk metal in the DFT code (1 atoms): 8 s on 8 vCPUs (AMD EPYC).", "PBEsol relaxation of a clean slab, 2 runs (80 atoms): 177 to 420 s each on 16 vCPUs (AMD EPYC).", "search for sites and paths on the learned potential PET-MAD-S v1.6.0 (81 atoms): 320 s on 8 vCPUs (Intel Xeon).", "PBEsol single points that steer the search in the DFT code, 4 runs (81 atoms): 10 to 31 s each on one H100.", "search for sites and paths on the learned potential PET-MAD-S v1.6.0, corrected to the DFT points so far, 2 runs (81 atoms): 267 to 496 s each on 8 vCPUs (AMD EPYC, Intel Xeon).", "PBEsol points that settle a minimum, and its search for lower states, in the DFT code, 3 runs (81 atoms): 30 to 46 s each on one H100.", "PBEsol points that settle a saddle, and its search for lower states, in the DFT code, 4 runs (81 atoms): 32 to 45 s each on one H100.", "PBEsol single point of a clean slab, with the search for lower states, in the DFT code (80 atoms): 501 s on 16 vCPUs (AMD EPYC).", "PBEsol states of a free atom in the DFT code (1 atoms): 49 s on 8 vCPUs (AMD EPYC).", "PBEsol single points for the adatom's vibrations in the DFT code, 6 runs (81 atoms): 18 to 26 s each on one H100.", "r²SCAN+rVV10 single point of a clean slab, with the search for lower states, in the DFT code (80 atoms): 631 s on 16 vCPUs (AMD EPYC).", "r²SCAN+rVV10 states of a free atom in the DFT code (1 atoms): 169 s on 8 vCPUs (AMD EPYC).", "r²SCAN+rVV10 points that settle a minimum, and its search for lower states, in the DFT code, 3 runs (81 atoms): 46 to 56 s each on one H100.", "r²SCAN+rVV10 points that settle a saddle, and its search for lower states, in the DFT code, 4 runs (81 atoms): 49 to 60 s each on one H100.", "RPBE relaxation of a bulk metal in the DFT code (1 atoms): 8 s on 8 vCPUs (AMD EPYC).", "RPBE relaxation of a clean slab, 2 runs (80 atoms): 194 to 525 s each on 16 vCPUs (AMD EPYC).", "RPBE single point of a clean slab, with the search for lower states, in the DFT code (80 atoms): 476 s on 16 vCPUs (AMD EPYC).", "RPBE states of a free atom in the DFT code (1 atoms): 86 s on 8 vCPUs (AMD EPYC).", "RPBE points that settle a minimum, and its search for lower states, in the DFT code, 3 runs (81 atoms): 43 to 57 s each on one H100.", "RPBE points that settle a saddle, and its search for lower states, in the DFT code, 4 runs (81 atoms): 35 to 61 s each on one H100."]}